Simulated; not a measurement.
{"step": "NH2NH* → NH2* + NH*", "face": "Mo(110)", "about": "Part of a network of reactions for the thermal atomic layer deposition of Mo on itself. The slab was cut from the crystal at rev-vdW-DF2's lattice (a = 3.149 Å), and is 6.7 Å thick, with its lowest 50% of atoms held. In rev-vdW-DF2's tests of this slab with Cl, CO and an adatom, a finer k-mesh than the energies' moved an energy of adsorption by up to 0.03 eV (1.5%), a wider cell (where the site was the same) by 0.02 eV (0.8%), and more held layers by 0.02 eV (0.9%), where the percentages are of those energies' mean size. ", "method": "Plane-wave PAW DFT in our DFT code. rev-vdW-DF2 made the structures and vibrations, from starts that learned potentials proposed, and r²SCAN+rVV10, optB88-vdW and RPBE are single points on those structures. optB88-vdW is close kin to rev-vdW-DF2, so their agreement shows little, and RPBE has no dispersion, so it binds large fragments too weakly. A star marks what is adsorbed. Each fragment is alone in its cell on a clean face, where a film that grows is crowded and rough. Energies are electronic, with no zero-point energy unless they say so. The slab is Mo64, with its lowest 32 atoms held, in a cell of 1.12 nm² by 22.5 Å, with a dipole correction. Its k-mesh is 2×2 shifted for structures and 3×3 for energies, which are extrapolated from a Gaussian smearing of 0.2 eV. Each energy had a search for lower electronic states. rev-vdW-DF2's also tested for a magnet, and the other methods have spin only where it found one. Wavenumbers are with the slab held still, so by the reduced mass the stretch of a bond to one of its atoms is too low, by up to about half where that atom is much the lighter. Reactants and products are each at their lowest found, and apart, from runs that aren't among those timed here. Atoms count as bonded within 1.22 times the sum of their covalent radii plus 0.1 Å, and hollows of different stacking aren't told apart.", "search": "The learned potential PET-MAD began 18 scans and 40 guesses with the bonds half made, and refined the lowest, which it also tried at 24 other places. Another learned potential climbed from 32 copies of the lowest tops. DFT tried 2 of the lowest paths, and a lower one may exist. Moves between sites and conformers are taken to be faster than the step. One calculator jumped between all these structures, which is the likely cause of any warning on its trajectory's energy.", "known_errors": ["Against 15 barriers of small molecules on Ru, Rh, Ir and NiAl, derived from measurements (three are those of functionals that match molecular beams, one of them RPBE), the mean absolute error was 0.41 eV (46% of the mean size) in rev-vdW-DF2, 0.50 (55%) in r²SCAN+rVV10, 0.35 (39%) in optB88-vdW and 0.16 (18%) in RPBE. On average rev-vdW-DF2 put the 7 from the gas 0.56 eV (77%) too low, the 5 splittings on the surface 0.29 eV (31%) too low and the 3 recombinations 0.28 eV (22%) too high. In rev-vdW-DF2, 29 differences between them of over 0.2 eV (0.87 on average) were 58% off, and 86% had the right sign. So rev-vdW-DF2 missed our pass mark (0.2 eV and 25%, with differences under 50% off and 85% right in sign). RPBE met it. Trends between faces are barely tested. No measured case had a halogen, a precursor or a large ligand, or was on Mo or a silicide.", "A random 162 steps were searched again on PET-MAD alone, about three times as hard and from another seed. In rev-vdW-DF2 its top was over 0.1 eV lower (about 14% of a typical barrier) in 24, and that much higher in 11. Only 10 of the lower ones were converged saddles that lead to the products, and those were at most 0.5 eV lower.", "As a test of the program alone, VASP made r²SCAN+rVV10 single points on the same structures for 1099 steps of smaller fragments without spin. Its barriers differed from our DFT code's by a mean 0.004 eV (0.6% of their mean size), and by at most 0.03."], "outcome": "The top is a saddle that was converged on DFT's forces, with a negative curvature along its mode. DFT relaxations from its two sides gave the structures before and after it. Those could stop at 0.05 eV/Å, so either may be a shelf and no true minimum.", "top_above_the_reactants_eV": {"rev-vdW-DF2": 0.45, "r²SCAN+rVV10": 0.52, "optB88-vdW": 0.41, "RPBE": 0.44, "range": "0.11 eV, 24% of their mean size (0.11 eV without RPBE)"}, "reaction_energy_eV": {"rev-vdW-DF2": -2.31, "r²SCAN+rVV10": -2.47, "optB88-vdW": -2.35, "RPBE": -2.26, "range": "0.21 eV, 9% of their mean size (0.16 eV without RPBE)", "signs": "agree"}, "rates": {"about": "By transition-state theory, at kT/h over the highest in free energy of the top and the two sides, with no tunnelling, diffusion or count of equivalent paths. Where two fragments meet, a constant is per site, and is to be multiplied by both coverages. The adsorbate's atoms vibrate harmonically on a rigid slab, with imaginary modes and those under 50 cm⁻¹ raised to that, which understates the entropy of what is loosely bound.", "°C": [200, 300, 400], "forward": {"rev-vdW-DF2_zero_point_change_to_the_top_eV": -0.12, "rev-vdW-DF2_prefactor_over_the_top_at_300_°C_per_s": "2.1e+13", "log10_rate_constant_per_s": {"rev-vdW-DF2": [9.7, 10.4, 11.0], "r²SCAN+rVV10": [8.9, 9.8, 10.4], "optB88-vdW": [10.2, 10.8, 11.3], "RPBE": [9.8, 10.5, 11.0], "range": [1.3, 1.0, 0.9], "range_without_RPBE": [1.3, 1.0, 0.9]}}, "backward": {"rev-vdW-DF2_zero_point_change_to_the_top_eV": -0.01, "rev-vdW-DF2_prefactor_over_the_top_at_300_°C_per_s": "1.0e+13", "log10_rate_constant_per_s": {"rev-vdW-DF2": [-16.3, -11.2, -7.5], "r²SCAN+rVV10": [-18.8, -13.2, -9.3], "optB88-vdW": [-16.2, -11.1, -7.5], "RPBE": [-15.7, -10.6, -7.1], "range": [3.1, 2.6, 2.2], "range_without_RPBE": [2.6, 2.1, 1.8]}}}, "in_rev-vdW-DF2": {"apart": {"NH2NH*": "N to 2 Mo; N to 1 Mo", "NH2*": "N to 2 Mo", "NH*": "N to 3 Mo"}, "along_the_path": {"before": {"eV_against_the_top_on_the_structures_mesh": -0.45, "parting_N1–N3_Å": 1.46, "bonded": "N to 2 Mo; N to 1 Mo"}, "top": {"eV_against_the_top_on_the_structures_mesh": 0.0, "parting_N1–N3_Å": 1.9, "bonded": "N to 2 Mo; N to 1 Mo"}, "after": {"eV_against_the_top_on_the_structures_mesh": -2.8, "parting_N1–N3_Å": 4.81, "bonded": "N to 3 Mo; N to 2 Mo"}}, "at_the_top": {"bonds_to_the_slab_Å": {"N1–Mo(s)": [2.06, 2.1], "N3–Mo(s)": [2.16]}, "own_bonds_Å": {"N1–H2": 1.03, "N3–H4": 1.03, "N3–H5": 1.02}, "bader_charge_e": -0.8, "bader_charges_e": {"N1": -0.98, "H2": 0.38, "N3": -0.91, "H4": 0.36, "H5": 0.36}, "work_function_eV": {"clean": 4.84, "with_it": 4.2}, "d_band_centre_of_the_bonded_atoms_when_clean_eV": -0.21, "largest_move_of_a_slab_atom_Å": 0.15, "wavenumbers_cm-1": "514i 127 157 382 407 485 564 634 691 776 894 1463 3319 3358 3436", "structure_Å": "N1 0.00 0.00 1.59; H2 -0.04 0.46 2.50; N3 -0.19 -1.80 2.17; H4 -1.00 -1.78 2.79; H5 0.66 -1.98 2.71; Mo(s) -1.37 0.23 0.06; Mo(s) 1.45 0.09 0.08; Mo(s) -0.36 -2.48 0.12"}}, "run_times": ["a search for a fragment's poses with the learned potential PET-MAD (69 atoms): 88 s on 16 vCPUs (AMD EPYC).", "a search for a step's saddles with the learned potential PET-MAD (69 atoms): 631 s on 16 vCPUs (AMD EPYC).", "rev-vdW-DF2 search for a saddle and its ends in our DFT code, with the learned potential PET-MAD choosing the steps (69 atoms): 596 s on 16 vCPUs (AMD EPYC).", "rev-vdW-DF2 relaxation of a slab in our DFT code (64 atoms): 29 s on 16 vCPUs (AMD EPYC).", "rev-vdW-DF2 single point on a slab in our DFT code, with a search for lower electronic states, 3 runs (64 to 69 atoms): 19 to 279 s each on 16 vCPUs (AMD EPYC).", "r²SCAN+rVV10 single point on a slab in our DFT code, with a search for lower electronic states, 2 runs (64 to 69 atoms): 123 to 169 s each on 16 vCPUs (AMD EPYC).", "optB88-vdW single point on a slab in our DFT code, with a search for lower electronic states, 2 runs (64 to 69 atoms): 37 to 53 s each on 16 vCPUs (AMD EPYC).", "RPBE single point on a slab in our DFT code, with a search for lower electronic states, 2 runs (64 to 69 atoms): 32 to 48 s each on 16 vCPUs (AMD EPYC).", "searches for saddles and their ends with a learned potential, and not DFT (69 atoms): 5 s on one shared H100.", "rev-vdW-DF2 force constants of an adsorbate by finite differences in our DFT code (69 atoms): 424 s on 16 vCPUs (AMD EPYC)."]}